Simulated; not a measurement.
{"formula": "La7IrPt4", "space_group": "Cm", "property": "relaxed structure and formation energy", "method": {"name": "r²SCAN", "program": "our DFT code", "known_error": "On alloys and other crystals with few anions or none in our tests, it missed measured formation enthalpies by 0.05 eV per atom and volumes by 1.5% on average. Its competing phases and elements may have used any of our builds. Put on one zero, their energies agreed within 0.13 meV per atom in nine of ten, but about one magnetic run in fifty ended in another state."}, "notes": ["A learned potential took the relaxation's first steps, and DFT finished it. No distortion of lower symmetry was looked for, except any that an order of spins or orbitals brings, so the crystal may be unstable against one.", "The values with spin–orbit coupling rest on a further run, with no atom moved. All the others leave it out. In our tests on six compounds, our DFT code and VASP differed by 0.01 eV per atom on average in the coupling's effect on the formation energy.", "The hull is built from a list of measured and predicted phases of these elements, in the same method. Most of those were relaxed by a learned potential and then loosely by DFT, which in a few left the potential's cell as it was.", "In our tests the cohesive energies of 22 transition metals missed by 0.4 eV per atom on average, and a compound carries its elements' errors in proportion.", "The states at the Fermi level are averaged over about 0.1 eV.", "A label such as La1 counts that element's sites, in the structure's order.", "The formation energy is relative to double hcp La, fcc Ir and fcc Pt.", "Our list of phases has no other structure of this formula, so none was compared."], "structure": {"cell": {"a": 13.926, "b": 4.143, "c": 12.717, "beta": 105.4}, "sites": [["La", "2a", 0, 0, 0], ["La", "2a", 0.0734, 0, 0.3098], ["La", "2a", 0.2313, 0, 0.8672], ["La", "2a", 0.385, 0, 0.4146], ["La", "2a", 0.4749, 0, 0.7262], ["La", "2a", 0.6884, 0, 0.5788], ["La", "2a", 0.7715, 0, 0.1443], ["Ir", "2a", 0.6193, 0, 0.9369], ["Pt", "2a", 0.0337, 0, 0.5436], ["Pt", "2a", 0.427, 0, 0.181], ["Pt", "2a", 0.7293, 0, 0.3622], ["Pt", "2a", 0.8479, 0, 0.7866]], "relaxed_in": "r²SCAN", "before_relaxation": {"source": "a calculated one from the Alexandria database", "space_group": "Cm", "cell": {"a": 13.95, "b": 4.156, "c": 12.669, "beta": 105.02}, "sites": [["La", "2a", 0, 0, 0], ["La", "2a", 0.077, 0, 0.3095], ["La", "2a", 0.232, 0, 0.8642], ["La", "2a", 0.3876, 0, 0.4117], ["La", "2a", 0.4777, 0, 0.7236], ["La", "2a", 0.6925, 0, 0.578], ["La", "2a", 0.7721, 0, 0.1414], ["Ir", "2a", 0.6197, 0, 0.9355], ["Pt", "2a", 0.0362, 0, 0.5431], ["Pt", "2a", 0.4304, 0, 0.1792], ["Pt", "2a", 0.7324, 0, 0.3606], ["Pt", "2a", 0.8505, 0, 0.7851]]}}, "values": {"formation_energy_eV_per_atom": -1.029, "energy_above_hull_meV_per_atom": 11, "cohesive_energy_eV_per_atom": 5.81, "band_gap_eV": 0.0, "states_at_fermi_level_per_eV_per_atom": 0.69, "unenhanced_sommerfeld_coefficient_mJ_per_K2_per_mol_of_atoms": 1.63, "density_g_per_cm3": 9.13, "volume_Å3_per_atom": 29.47, "magnetic_order": "none", "formation_energy_with_spin_orbit_eV_per_atom": -0.996, "band_gap_with_spin_orbit_eV": 0.0, "states_at_fermi_level_with_spin_orbit_per_eV_per_atom": 0.67, "dimensions_of_bonding": 3, "is_polar": true, "nearest_neighbours_Å": {"La–Ir": 2.87, "La–Pt": 2.94}, "neighbours": {"La1": "2 Ir at 2.90 Å, 3 Pt (1 at 2.97 and 2 at 3.44 Å) and 1 La at 3.80 Å", "La2 and La4": "5 Pt at 2.94 to 3.18 Å and 5 La at 3.80 to 3.97 Å", "La3": "2 Ir at 2.87 Å, 2 Pt at 2.98 Å and 12 La at 4.00 to 4.24 Å [2 more Pt at 4.19 to 4.30 Å]", "La5": "1 Ir at 2.89 Å, 4 Pt (2 at 2.95 and 2 at 3.37 Å) and 8 La at 3.83 to 4.14 Å", "La6": "4 Pt (2 at 2.94, 1 at 2.96 and 1 at 2.97 Å) and 3 La (1 at 3.91 and 2 at 3.96 Å)", "La7": "1 Ir at 2.91 Å, 3 Pt (2 at 2.94 and 1 at 2.98 Å) and 8 La at 3.97 to 4.17 Å", "Ir": "6 La at 2.87 to 2.91 Å [octahedron, angles 87 to 95°]", "Pt1 and Pt2": "7 La at 2.94 to 3.44 Å", "Pt3 and Pt4": "6 La at 2.94 to 2.98 Å [octahedron, angles 84 to 97°]"}, "lowest_mixture_of_other_formulas": [{"formula": "La4Pt3", "space_group": "R-3c", "share_of_atoms": 0.583, "formation_energy_eV_per_atom": -1.126, "structure_is_from": "Alexandria"}, {"formula": "La2Ir", "space_group": "Pnma", "share_of_atoms": 0.25, "formation_energy_eV_per_atom": -0.685, "structure_is_from": "Alexandria"}, {"formula": "LaPt", "space_group": "Cmcm", "share_of_atoms": 0.167, "formation_energy_eV_per_atom": -1.273, "structure_is_from": "the Materials Project"}], "energy_above_that_mixture_meV_per_atom": 11}, "notes_on_the_results": {"notes": ["The relaxed crystal is itself among the listed phases, one from Alexandria.", "No lower state came from starting with parallel or opposed spins."]}, "run_times": {"relaxation_and_ground_state": ["The learned potential PET-MAD, first guess at the structure, which DFT may not use (12 atoms): 10 s on 4 vCPUs (AMD EPYC).", "Our DFT code, r²SCAN single point, 2 runs (12 atoms): 25 s (120 k-points, light settings) and 56 s (36 k-points, spin-polarised) on 4 vCPUs (AMD EPYC).", "Our DFT code, r²SCAN single point, 13 runs (12 atoms): from 23 s to 30 s (both of those: 120 k-points, spin-polarised, light settings) on 16 vCPUs (AMD EPYC), summing to 5.6 min.", "Our DFT code, r²SCAN relaxation (12 atoms, 120 k-points, 5 steps): 28 s on 16 vCPUs (AMD EPYC).", "Our DFT code, r²SCAN single point with band energies (12 atoms, 120 k-points, bands at 180 k-points): 50 s on 16 vCPUs (AMD EPYC).", "Our DFT code, r²SCAN single point with density of states (12 atoms, 80 k-points, 640-point k-mesh for the density of states): 41 s on 16 vCPUs (AMD EPYC).", "Our DFT code, r²SCAN+SOC single point with density of states (12 atoms, 80 k-points, 640-point k-mesh for the density of states): 3.5 min on 16 vCPUs (AMD EPYC).", "Together these used 3.0 vCPU-hours."]}}